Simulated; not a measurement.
{"series": "A free film of cubic P-43m (the rhombohedral R3m phase before any strain) ZrO2 with (111) faces, at its crystal's own lattice, bare", "what_changes": "the thickness", "about": "These values are gathered from the members' own records, and the series may have further members that aren't given here. A pair of members is compared in the methods that have both. The methods disagree on it if two put it in opposite orders, each by more than any stated margin, and it's otherwise too close to tell if one is within that margin. Signs are counted likewise. A percentage is null where the mean size is within the margin. Agreement between methods doesn't show that they're right.", "quantities": [{"quantity": "the mean surface energy of its two faces, in J/m²", "methods_and_checks": ["Single points, in VASP unless another code is named, on r²SCAN+rVV10 structures that the learned potential PET-MAD searched, at 0 K with static nuclei. One-shot HSE06 is HSE06's energy and levels on r²SCAN+rVV10's orbitals, without self-consistency. r²SCAN+rVV10's bare surface energies, as means over Wulff shapes, against 17 measured on oxides, nearly all by calorimetry on powders: 28% off on average (our mark is 25%), and 7 are too large in size; the changes between them are 79% off (mark 50%), and 37 of 49 go the right way. This missed our marks. The measurements disagree too: monoclinic ZrO2 has 3.45 J/m² by its heat of solution (Radha et al., 2009), and 1.93 by that of adsorbing water (Drazin and Castro, 2015). r²SCAN+rVV10's shifts of the outer atoms, against 18 from diffraction on TiO2, Al2O3, MgO and ZnO: 64% off on average (our mark is 40%), and 12 are too large in size; 16 of 18 have the right sign. This missed our marks. A search with twice the effort, from another seed, found a lower form, by over 0.02 J/m², in 0 of 40 bare films that keep their phase. The largest gain was 0.00 J/m², or 0% of their mean surface energy. The records give the forms so found, but a film with no such start may have missed as much."], "members": [{"member": "2 layers", "note": "It has left its phase, as it was cut. Its cut leaves two unlike faces."}, {"member": "3 layers", "note": "It keeps its phase only while its symmetry is held. Its cut leaves two unlike faces.", "r²SCAN+rVV10": 1.387, "r²SCAN": 1.162, "PBEsol": 1.132, "LDA": 1.367, "one-shot HSE06": 1.086, "HSE06": 1.085}, {"member": "4 layers", "note": "It keeps its phase only while its symmetry is held. Its cut leaves two unlike faces.", "r²SCAN+rVV10": 1.39, "r²SCAN": 1.163, "PBEsol": 1.132, "LDA": 1.364, "one-shot HSE06": 1.086, "HSE06": 1.085}, {"member": "5 layers", "note": "It keeps its phase only while its symmetry is held. Its cut leaves two unlike faces.", "r²SCAN+rVV10": 1.393, "r²SCAN": 1.164, "PBEsol": 1.133, "LDA": 1.367, "one-shot HSE06": 1.087}, {"member": "8 layers", "note": "It keeps its phase only while its symmetry is held. Its cut leaves two unlike faces.", "r²SCAN+rVV10": 1.392, "r²SCAN": 1.162, "PBEsol": 1.132, "LDA": 1.366, "one-shot HSE06": 1.079}], "agreement": {"margin": 0.02, "all methods": {"on_each_member's_sign": {"agree": 4, "disagree": 0}, "on_each_pair's_order": {"agree": 0, "disagree": 0, "too_close_to_tell": 6}}, "r²SCAN against r²SCAN+rVV10": {"on_each_member's_sign": {"agree": 4, "disagree": 0}, "on_each_pair's_order": {"agree": 0, "disagree": 0, "too_close_to_tell": 6}, "mean_difference": -0.228, "mean_absolute_difference_as_percent_of_the_mean_size": 16.4, "mean_absolute_difference_in_changes_between_members_as_percent_of_their_mean_size": null}, "PBEsol against r²SCAN+rVV10": {"on_each_member's_sign": {"agree": 4, "disagree": 0}, "on_each_pair's_order": {"agree": 0, "disagree": 0, "too_close_to_tell": 6}, "mean_difference": -0.258, "mean_absolute_difference_as_percent_of_the_mean_size": 18.6, "mean_absolute_difference_in_changes_between_members_as_percent_of_their_mean_size": null}, "LDA against r²SCAN+rVV10": {"on_each_member's_sign": {"agree": 4, "disagree": 0}, "on_each_pair's_order": {"agree": 0, "disagree": 0, "too_close_to_tell": 6}, "mean_difference": -0.0245, "mean_absolute_difference_as_percent_of_the_mean_size": 1.8, "mean_absolute_difference_in_changes_between_members_as_percent_of_their_mean_size": null}, "one-shot HSE06 against r²SCAN+rVV10": {"on_each_member's_sign": {"agree": 4, "disagree": 0}, "on_each_pair's_order": {"agree": 0, "disagree": 0, "too_close_to_tell": 6}, "mean_difference": -0.306, "mean_absolute_difference_as_percent_of_the_mean_size": 22.0, "mean_absolute_difference_in_changes_between_members_as_percent_of_their_mean_size": null}, "HSE06 against r²SCAN+rVV10": {"on_each_member's_sign": {"agree": 2, "disagree": 0}, "on_each_pair's_order": {"agree": 0, "disagree": 0, "too_close_to_tell": 1}, "mean_difference": -0.303, "mean_absolute_difference_as_percent_of_the_mean_size": 21.9, "mean_absolute_difference_in_changes_between_members_as_percent_of_their_mean_size": null}}}, {"quantity": "the film's energy over the compound's usual crystal, in meV per cation", "methods_and_checks": ["Single points, in VASP unless another code is named, on r²SCAN+rVV10 structures that the learned potential PET-MAD searched, at 0 K with static nuclei. One-shot HSE06 is HSE06's energy and levels on r²SCAN+rVV10's orbitals, without self-consistency. r²SCAN+rVV10's bare surface energies, as means over Wulff shapes, against 17 measured on oxides, nearly all by calorimetry on powders: 28% off on average (our mark is 25%), and 7 are too large in size; the changes between them are 79% off (mark 50%), and 37 of 49 go the right way. This missed our marks. The measurements disagree too: monoclinic ZrO2 has 3.45 J/m² by its heat of solution (Radha et al., 2009), and 1.93 by that of adsorbing water (Drazin and Castro, 2015). r²SCAN+rVV10's shifts of the outer atoms, against 18 from diffraction on TiO2, Al2O3, MgO and ZnO: 64% off on average (our mark is 40%), and 12 are too large in size; 16 of 18 have the right sign. This missed our marks. A search with twice the effort, from another seed, found a lower form, by over 0.02 J/m², in 0 of 40 bare films that keep their phase. The largest gain was 0.00 J/m², or 0% of their mean surface energy. The records give the forms so found, but a film with no such start may have missed as much."], "members": [{"member": "2 layers", "note": "It has left its phase, as it was cut. Its cut leaves two unlike faces.", "r²SCAN+rVV10": 1024.5, "r²SCAN": 895.6, "PBEsol": 863.4, "LDA": 991.2, "one-shot HSE06": 857.7, "HSE06": 854.8}, {"member": "3 layers", "note": "It keeps its phase only while its symmetry is held. Its cut leaves two unlike faces.", "r²SCAN+rVV10": 739.4, "r²SCAN": 657.5, "PBEsol": 631.4, "LDA": 706.4, "one-shot HSE06": 636.4, "HSE06": 633.4}, {"member": "4 layers", "note": "It keeps its phase only while its symmetry is held. Its cut leaves two unlike faces.", "r²SCAN+rVV10": 577.8, "r²SCAN": 521.4, "PBEsol": 498.5, "LDA": 545.1, "one-shot HSE06": 508.9, "HSE06": 505.9}, {"member": "5 layers", "note": "It keeps its phase only while its symmetry is held. Its cut leaves two unlike faces.", "r²SCAN+rVV10": 480.7, "r²SCAN": 439.9, "PBEsol": 419.3, "LDA": 449.9, "one-shot HSE06": 432.5}, {"member": "8 layers", "note": "It keeps its phase only while its symmetry is held. Its cut leaves two unlike faces.", "r²SCAN+rVV10": 333.5, "r²SCAN": 316.7, "PBEsol": 299.4, "LDA": 305.5, "one-shot HSE06": 316.4}], "agreement": {"margin": 3.0, "all methods": {"on_each_member's_sign": {"agree": 5, "disagree": 0}, "on_each_pair's_order": {"agree": 10, "disagree": 0}}, "r²SCAN against r²SCAN+rVV10": {"on_each_member's_sign": {"agree": 5, "disagree": 0}, "on_each_pair's_order": {"agree": 10, "disagree": 0}, "mean_difference": -65.0, "mean_absolute_difference_as_percent_of_the_mean_size": 10.3, "mean_absolute_difference_in_changes_between_members_as_percent_of_their_mean_size": 16.2}, "PBEsol against r²SCAN+rVV10": {"on_each_member's_sign": {"agree": 5, "disagree": 0}, "on_each_pair's_order": {"agree": 10, "disagree": 0}, "mean_difference": -88.8, "mean_absolute_difference_as_percent_of_the_mean_size": 14.1, "mean_absolute_difference_in_changes_between_members_as_percent_of_their_mean_size": 18.3}, "LDA against r²SCAN+rVV10": {"on_each_member's_sign": {"agree": 5, "disagree": 0}, "on_each_pair's_order": {"agree": 10, "disagree": 0}, "mean_difference": -31.6, "mean_absolute_difference_as_percent_of_the_mean_size": 5.0, "mean_absolute_difference_in_changes_between_members_as_percent_of_their_mean_size": 0.8}, "one-shot HSE06 against r²SCAN+rVV10": {"on_each_member's_sign": {"agree": 5, "disagree": 0}, "on_each_pair's_order": {"agree": 10, "disagree": 0}, "mean_difference": -80.8, "mean_absolute_difference_as_percent_of_the_mean_size": 12.8, "mean_absolute_difference_in_changes_between_members_as_percent_of_their_mean_size": 21.6}, "HSE06 against r²SCAN+rVV10": {"on_each_member's_sign": {"agree": 3, "disagree": 0}, "on_each_pair's_order": {"agree": 3, "disagree": 0}, "mean_difference": -116.0, "mean_absolute_difference_as_percent_of_the_mean_size": 14.8, "mean_absolute_difference_in_changes_between_members_as_percent_of_their_mean_size": 21.9}}}, {"quantity": "the film's gap, in eV", "methods_and_checks": ["Single points, in VASP unless another code is named, on r²SCAN+rVV10 structures that the learned potential PET-MAD searched, at 0 K with static nuclei. One-shot HSE06 is HSE06's energy and levels on r²SCAN+rVV10's orbitals, without self-consistency. The crystals' ionisation energies in HSE06, one-shot or self-consistent, against 9 from photoemission on oxides and GaN: 7% off on average (our mark is 10%), and 3 are too large in size; the changes between them are 71% off (mark 50%), and 24 of 27 go the right way. This missed our marks. A search with twice the effort, from another seed, found a lower form, by over 0.02 J/m², in 0 of 40 bare films that keep their phase. The largest gain was 0.00 J/m², or 0% of their mean surface energy. The records give the forms so found, but a film with no such start may have missed as much. One-shot gaps are wider than self-consistent ones by 10% in TiO2, 32% in CeO2, and within 5% of them in our other compounds that had both."], "members": [{"member": "2 layers", "note": "It has left its phase, as it was cut. Its cut leaves two unlike faces.", "r²SCAN+rVV10": 4.37, "one-shot HSE06": 5.6, "HSE06": 5.49}, {"member": "3 layers", "note": "It keeps its phase only while its symmetry is held. Its cut leaves two unlike faces.", "r²SCAN+rVV10": 4.2, "one-shot HSE06": 5.45, "HSE06": 5.34}, {"member": "4 layers", "note": "It keeps its phase only while its symmetry is held. Its cut leaves two unlike faces.", "r²SCAN+rVV10": 4.15, "one-shot HSE06": 5.4, "HSE06": 5.29}, {"member": "5 layers", "note": "It keeps its phase only while its symmetry is held. Its cut leaves two unlike faces.", "r²SCAN+rVV10": 4.12, "one-shot HSE06": 5.37}, {"member": "8 layers", "note": "It keeps its phase only while its symmetry is held. Its cut leaves two unlike faces.", "r²SCAN+rVV10": 4.07, "one-shot HSE06": 5.32}], "agreement": {"margin": 0.05, "all methods": {"on_each_member's_sign": {"agree": 5, "disagree": 0}, "on_each_pair's_order": {"agree": 7, "disagree": 0, "too_close_to_tell": 3}}, "one-shot HSE06 against r²SCAN+rVV10": {"on_each_member's_sign": {"agree": 5, "disagree": 0}, "on_each_pair's_order": {"agree": 7, "disagree": 0, "too_close_to_tell": 3}, "mean_difference": 1.25, "mean_absolute_difference_as_percent_of_the_mean_size": 29.8, "mean_absolute_difference_in_changes_between_members_as_percent_of_their_mean_size": 5.9}, "HSE06 against r²SCAN+rVV10": {"on_each_member's_sign": {"agree": 3, "disagree": 0}, "on_each_pair's_order": {"agree": 2, "disagree": 0, "too_close_to_tell": 1}, "mean_difference": 1.13, "mean_absolute_difference_as_percent_of_the_mean_size": 26.7, "mean_absolute_difference_in_changes_between_members_as_percent_of_their_mean_size": 9.1}}}, {"quantity": "the crystal's ionisation energy through the film's faces, as their mean, in eV", "methods_and_checks": ["Single points, in VASP unless another code is named, on r²SCAN+rVV10 structures that the learned potential PET-MAD searched, at 0 K with static nuclei. One-shot HSE06 is HSE06's energy and levels on r²SCAN+rVV10's orbitals, without self-consistency. The crystals' ionisation energies in HSE06, one-shot or self-consistent, against 9 from photoemission on oxides and GaN: 7% off on average (our mark is 10%), and 3 are too large in size; the changes between them are 71% off (mark 50%), and 24 of 27 go the right way. This missed our marks. A search with twice the effort, from another seed, found a lower form, by over 0.02 J/m², in 0 of 40 bare films that keep their phase. The largest gain was 0.00 J/m², or 0% of their mean surface energy. The records give the forms so found, but a film with no such start may have missed as much. One-shot gaps are wider than self-consistent ones by 10% in TiO2, 32% in CeO2, and within 5% of them in our other compounds that had both."], "members": [{"member": "2 layers", "note": "It has left its phase, as it was cut. Its cut leaves two unlike faces."}, {"member": "3 layers", "note": "It keeps its phase only while its symmetry is held. Its cut leaves two unlike faces.", "r²SCAN+rVV10": 7.61, "one-shot HSE06": 8.34, "HSE06": 8.31}, {"member": "4 layers", "note": "It keeps its phase only while its symmetry is held. Its cut leaves two unlike faces.", "r²SCAN+rVV10": 7.61, "one-shot HSE06": 8.33, "HSE06": 8.3}, {"member": "5 layers", "note": "It keeps its phase only while its symmetry is held. Its cut leaves two unlike faces.", "r²SCAN+rVV10": 7.61, "one-shot HSE06": 8.34}, {"member": "8 layers", "note": "It keeps its phase only while its symmetry is held. Its cut leaves two unlike faces.", "r²SCAN+rVV10": 7.6, "one-shot HSE06": 8.33}], "agreement": {"margin": 0.05, "all methods": {"on_each_member's_sign": {"agree": 4, "disagree": 0}, "on_each_pair's_order": {"agree": 0, "disagree": 0, "too_close_to_tell": 6}}, "one-shot HSE06 against r²SCAN+rVV10": {"on_each_member's_sign": {"agree": 4, "disagree": 0}, "on_each_pair's_order": {"agree": 0, "disagree": 0, "too_close_to_tell": 6}, "mean_difference": 0.727, "mean_absolute_difference_as_percent_of_the_mean_size": 9.6, "mean_absolute_difference_in_changes_between_members_as_percent_of_their_mean_size": null}, "HSE06 against r²SCAN+rVV10": {"on_each_member's_sign": {"agree": 2, "disagree": 0}, "on_each_pair's_order": {"agree": 0, "disagree": 0, "too_close_to_tell": 1}, "mean_difference": 0.695, "mean_absolute_difference_as_percent_of_the_mean_size": 9.1, "mean_absolute_difference_in_changes_between_members_as_percent_of_their_mean_size": null}}}, {"quantity": "the mean surface stress, in N/m", "methods_and_checks": ["Single points, in VASP unless another code is named, on r²SCAN+rVV10 structures that the learned potential PET-MAD searched, at 0 K with static nuclei. One-shot HSE06 is HSE06's energy and levels on r²SCAN+rVV10's orbitals, without self-consistency. It hasn't been checked against measurements. A search with twice the effort, from another seed, found a lower form, by over 0.02 J/m², in 0 of 40 bare films that keep their phase. The largest gain was 0.00 J/m², or 0% of their mean surface energy. The records give the forms so found, but a film with no such start may have missed as much."], "members": [{"member": "2 layers", "note": "It has left its phase, as it was cut. Its cut leaves two unlike faces."}, {"member": "3 layers", "note": "It keeps its phase only while its symmetry is held. Its cut leaves two unlike faces.", "r²SCAN+rVV10": 5.34}, {"member": "4 layers", "note": "It keeps its phase only while its symmetry is held. Its cut leaves two unlike faces.", "r²SCAN+rVV10": 5.24}, {"member": "5 layers", "note": "It keeps its phase only while its symmetry is held. Its cut leaves two unlike faces.", "r²SCAN+rVV10": 5.27}, {"member": "8 layers", "note": "It keeps its phase only while its symmetry is held. Its cut leaves two unlike faces.", "r²SCAN+rVV10": 5.33}]}]}